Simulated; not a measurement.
{"formula": "Ta3V3Ir2", "space_group": "Pmm2", "property": "Bader charges", "method": {"name": "r²SCAN, with Bader's analysis of the density", "program": "our DFT code", "known_error": "In our tests on over 100 crystals, our DFT code's and VASP's mean charges of an element differed by 0.01 e in the median, and by about 0.3 e at most, in perchlorates, where our DFT code's match a calculation with all the electrons."}, "notes": ["A Bader charge is not an oxidation state: in a salt it's usually smaller, and in an alloy it also counts how the atoms share the space.", "Our own script averages the atoms' charges, and gives any maximum of the density on a bond between two like atoms of a non-metal or metalloid to those atoms.", "Electrons between the atoms, as in an electride, count as an atom's unless the density has a maximum there.", "The values leave out spin–orbit coupling."], "values": {"mean_charges_e": {"Ta": 0.77, "V": 0.81, "Ir": -2.37}, "mean_basin_volumes_Å3": {"Ta": 14.5, "V": 11.0, "Ir": 23.1}}, "structure": {"cell": {"a": 4.919, "b": 5.045, "c": 4.947}, "sites": [["Ta", "1a", 0, 0, 0], ["Ta", "2h", 0.5, 0.2506, 0.2599], ["V", "1a", 0, 0, 0.5022], ["V", "2f", 0.2493, 0.5, 0.7541], ["Ir", "1b", 0, 0.5, 0.258], ["Ir", "1c", 0.5, 0, 0.7545]], "relaxed_in": "r²SCAN", "starting_structure": "a calculated one from the Open Quantum Materials Database"}, "ground_state": {"method": "r²SCAN", "program": "our DFT code", "energy_above_hull_meV_per_atom": 68, "magnetic_order": "none"}, "run_times": {"this_property": ["Our DFT code, r²SCAN single point with Bader charges (8 atoms, 686 k-points): 1.8 min on 4 vCPUs (Intel Xeon)."]}}